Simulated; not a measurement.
{"material": "amorphous SiO₂/largely crystalline HfO₂ with an oxide layer of 50% Mo and 50% P", "family": "dipole layers between amorphous silica and largely crystalline hafnia", "design": {"dopant": "Mo", "codopant": "P", "share": 50}, "added_cations_1e14_per_cm2": {"Mo": 3.63, "P": 3.63}, "method": "Learned potentials made this structure. NEP89 quenched the two films, and PET-MAD relaxed them, and then, with every mass set to 25 u, melted the middle of the stack at 5000 K, held it at 3200 K for 4.5 ps, cooled it to 1400 K in 9 ps and then to 100 K, and relaxed it. r²SCAN at 500 eV (PAW, Γ point, dipole correction) then relaxed it for up to 12 steps, towards 0.12 eV/Å. Atoms tagged 0 stayed where the potentials put them, and those tagged 2 moved as one body. The undoped stacks' and crystalline oxides' values were calculated beforehand in the DFT code, with the same PAW files. A threshold shift is the vacuum step of a blank, which is the same stack with a layer of HfO₂, less this stack's. In trials with P alone, no chain of bonds joined the silica to the hafnia in 3 of 16 cells. The shift of such a cell is that of two separate faces with the oxide between them, and not of a bonded gate stack.", "check_against_measurements": "This method missed its check: for six elements, differences between mean shifts were 0.32 V off, where 0.25 was allowed and predicting no change gives 0.44. That supports a large change's direction, and not its size. The other quantities are unchecked. No measured shift was compared for Mo. No measured shift was compared for P.", "limits": "There is no silicon channel, gate metal or fixed charge, and the layer was put at the interface by hand. The potentials have no explicit long-range electrostatics. PET-MAD's energies favour large dipoles more than r²SCAN's do, so it probably exaggerates differences between layers. The slab's free faces can set its gap. The melt's height is fixed by an assumed volume for each oxide, which the added thickness mostly repeats.", "note": "This is one small glass. Its step scatters from glass to glass by 0.6 to 1.2 V, depending on the layer, so only the mean of many is a prediction. A state's shares are as the DFT code divides it among the atoms, and another division would give other shares.", "zero_of_the_shifts": "The blank only adds HfO₂ to HfO₂, which should shift nothing, yet its vacuum step lies 0.26 ± 0.05 V from that of the stack with no layer, for an unknown cause. So the zero of these shifts is unsure by about that much, and those from the blank were mostly more negative than the measured ones.", "threshold_shift_of_all_cells_V": {"mean": -0.335, "standard_error": 0.084, "cells": 124, "mean_from_the_stack_with_no_layer": -0.061}, "r2SCAN": {"vacuum_step_hafnia_less_silica_eV": -0.674, "slab_gap_eV": 1.982, "highest_filled_state_shares": {"O": 0.95, "Si": 0.0, "Hf": 0.05, "Mo": 0.0, "P": 0.0}, "lowest_empty_state_shares": {"O": 0.38, "Si": 0.01, "Hf": 0.0, "Mo": 0.59, "P": 0.01}, "threshold_shift_V": -0.986, "largest_force_left_eV_per_angstrom": 0.096, "dopants": {"Mo": {"effective_coordination_number": 3.84, "oxygen_bond_angstrom": 1.775, "share_of_its_oxygens_on_Si": 0.06, "share_of_its_oxygens_on_Hf": 0.29}, "P": {"effective_coordination_number": 3.97, "oxygen_bond_angstrom": 1.535, "share_of_its_oxygens_on_Si": 0.19, "share_of_its_oxygens_on_Hf": 0.5}}, "Si_O_Si_bridges": 46, "oxygens_on_one_Si": 4, "O_O_bonds": 0}, "structure_from_the_learned_potentials": {"cell_angstrom": [10.5, 10.5, 31.0], "elements": "O O O O O O Si O O O O Si O Si O O O O O O Si Si O O O Si O O Si Si O O Si O O O Si Si O O O Si O Si O Si O O O O O Si Si Si O O Si Si O Si O Si O Si O O O Si O O O Si O Hf Hf O O Hf O Hf Hf O O Hf O O Hf O O O O O Hf Hf Hf O O O O O O Hf O Hf O O O Hf O Hf O Hf Hf Hf O O Hf O O O O O O Hf O O O O O O O O Hf O O O Hf Hf O O Hf Hf O O O O O O Mo P O O O O O Mo O P O O O O O P Mo O O O O P O Mo O O", "tags": "011100101001001010101011100101000010110010110100011001110010010011011101122211221122222221111111222122221222111221111121211112221121122121222111111111111111111111111111111111", "positions_angstrom": [[5.513, 0.102, 5.805], [9.728, 0.674, 10.126], [10.347, 6.473, 12.33], [6.265, 6.666, 10.424], [1.048, 9.253, 6.569], [4.401, 6.578, 8.693], [4.3, 3.686, 9.891], [0.268, 1.223, 5.764], [6.368, 1.499, 12.62], [9.171, 1.807, 7.75], [7.974, 6.078, 5.636], [5.572, 2.834, 12.256], [6.774, 4.021, 6.614], [9.333, 6.546, 8.378], [8.362, 0.054, 12.254], [2.059, 8.61, 8.882], [9.944, 8.81, 11.193], [5.366, 3.629, 8.696], [9.224, 6.647, 10.0], [2.837, 3.448, 9.256], [5.222, 7.61, 9.589], [8.251, 4.642, 6.414], [4.312, 5.025, 10.86], [7.98, 7.48, 12.424], [6.396, 4.234, 12.04], [6.03, 10.327, 8.819], [4.247, 4.987, 6.651], [6.458, 0.154, 10.336], [10.263, 1.562, 8.902], [2.609, 8.651, 10.426], [8.074, 7.434, 7.823], [4.642, 2.486, 6.397], [9.298, 1.867, 6.13], [9.106, 3.44, 5.692], [0.446, 0.433, 12.5], [2.879, 0.58, 6.304], [6.794, 0.102, 11.925], [1.366, 6.09, 11.912], [4.71, 0.629, 8.278], [7.489, 8.835, 5.709], [2.99, 1.018, 13.36], [4.408, 0.924, 6.688], [1.996, 7.438, 11.3], [1.948, 0.841, 12.06], [7.22, 0.104, 7.766], [5.658, 5.638, 11.567], [5.75, 8.758, 8.582], [9.016, 5.047, 7.804], [2.831, 7.26, 6.748], [1.886, 2.311, 11.398], [2.42, 10.137, 11.086], [1.318, 0.357, 6.684], [1.547, 7.996, 7.475], [1.545, 3.423, 10.256], [2.077, 5.48, 13.252], [1.335, 4.903, 10.821], [7.268, 7.373, 6.389], [4.265, 6.544, 7.071], [6.102, 9.295, 12.58], [5.257, 3.793, 7.083], [1.049, 0.831, 8.221], [6.573, 7.849, 13.168], [5.643, 7.14, 6.429], [7.098, 10.354, 6.154], [4.714, 2.504, 10.929], [4.205, 8.403, 10.555], [0.276, 7.023, 7.757], [9.767, 10.374, 11.526], [5.534, 6.626, 12.843], [0.219, 3.002, 9.472], [8.124, 0.929, 5.492], [9.3, 7.349, 11.476], [2.15, 9.932, 21.929], [0.423, 1.907, 25.077], [0.423, 7.162, 25.076], [5.676, 3.06, 25.499], [7.487, 7.443, 19.655], [5.713, 3.342, 20.075], [9.177, 8.312, 25.5], [9.174, 9.747, 23.972], [0.178, 0.738, 21.378], [7.436, 10.077, 19.619], [2.168, 8.31, 25.502], [7.423, 7.163, 25.081], [7.423, 0.658, 23.491], [3.922, 0.658, 23.489], [2.173, 4.496, 23.979], [5.674, 8.311, 25.508], [9.174, 5.869, 25.449], [5.618, 4.734, 21.797], [9.546, 3.609, 18.198], [2.869, 5.615, 17.218], [5.925, 8.662, 19.755], [8.788, 0.567, 18.194], [7.452, 0.75, 21.331], [0.526, 6.545, 19.509], [7.427, 3.384, 23.684], [3.923, 5.909, 23.494], [0.426, 5.901, 23.496], [2.025, 1.826, 21.321], [0.425, 3.375, 23.687], [3.923, 7.16, 25.08], [5.67, 0.62, 25.446], [2.172, 9.745, 23.97], [7.42, 2.102, 19.686], [0.423, 8.625, 23.677], [2.176, 5.868, 25.45], [5.675, 4.5, 23.975], [3.992, 2.1, 19.844], [3.988, 0.804, 21.341], [9.103, 2.052, 21.787], [5.673, 9.748, 23.976], [9.177, 4.498, 23.978], [7.486, 6.178, 21.322], [5.692, 7.325, 21.398], [9.1, 4.758, 21.844], [2.344, 3.377, 20.046], [5.672, 9.967, 21.586], [2.171, 3.057, 25.507], [5.721, 1.998, 21.611], [3.924, 3.383, 23.69], [4.016, 4.625, 19.785], [2.336, 4.86, 21.756], [4.081, 6.048, 21.254], [7.381, 4.649, 19.961], [9.172, 0.617, 25.444], [3.924, 8.631, 23.691], [0.423, 0.651, 23.492], [9.307, 7.175, 21.317], [9.136, 9.996, 21.852], [7.422, 5.91, 23.496], [0.445, 3.977, 20.393], [9.545, 7.822, 19.289], [9.174, 3.059, 25.504], [5.671, 5.869, 25.448], [3.488, 9.524, 20.059], [7.424, 1.914, 25.073], [0.402, 5.805, 21.309], [7.422, 8.632, 23.69], [2.172, 0.615, 25.443], [3.922, 1.91, 25.075], [9.013, 3.368, 20.203], [9.582, 9.377, 18.052], [9.983, 1.332, 19.609], [4.291, 7.639, 15.946], [6.5, 8.002, 14.801], [4.545, 3.042, 13.524], [0.538, 6.223, 15.264], [9.303, 6.853, 15.822], [5.591, 8.531, 15.968], [0.862, 9.23, 20.072], [0.498, 3.804, 16.217], [4.423, 7.161, 19.201], [4.095, 1.697, 15.576], [5.452, 2.666, 17.833], [5.464, 1.128, 17.01], [2.321, 3.105, 14.548], [2.217, 8.931, 20.711], [10.28, 4.047, 13.641], [5.052, 0.06, 18.292], [9.155, 8.444, 15.24], [9.133, 6.731, 17.607], [6.17, 8.253, 17.354], [0.192, 2.916, 17.459], [4.341, 6.421, 17.48], [2.405, 7.497, 21.218], [10.194, 1.562, 16.962], [1.522, 2.85, 18.239], [5.256, 9.971, 15.663], [3.489, 2.193, 14.289], [8.161, 5.852, 15.056], [1.017, 4.602, 14.59], [7.214, 0.924, 16.835], [5.58, 5.305, 17.246]]}, "structure_after_r2SCAN": {"cell_angstrom": [10.5, 10.5, 31.0], "elements": "O O O O O O Si O O O O Si O Si O O O O O O Si Si O O O Si O O Si Si O O Si O O O Si Si O O O Si O Si O Si O O O O O Si Si Si O O Si Si O Si O Si O Si O O O Si O O O Si O Hf Hf O O Hf O Hf Hf O O Hf O O Hf O O O O O Hf Hf Hf O O O O O O Hf O Hf O O O Hf O Hf O Hf Hf Hf O O Hf O O O O O O Hf O O O O O O O O Hf O O O Hf Hf O O Hf Hf O O O O O O Mo P O O O O O Mo O P O O O O O P Mo O O O O P O Mo O O", "tags": "011100101001001010101011100101000010110010110100011001110010010011011101122211221122222221111111222122221222111221111121211112221121122121222111111111111111111111111111111111", "positions_angstrom": [[5.513, 0.102, 5.805], [9.719, 0.689, 10.125], [10.348, 6.508, 12.326], [6.275, 6.628, 10.375], [1.048, 9.253, 6.569], [4.401, 6.578, 8.693], [4.298, 3.669, 9.888], [0.268, 1.223, 5.764], [6.357, 1.486, 12.619], [9.171, 1.807, 7.75], [7.974, 6.078, 5.636], [5.573, 2.822, 12.241], [6.774, 4.021, 6.614], [9.333, 6.546, 8.378], [8.36, 0.044, 12.249], [2.059, 8.61, 8.882], [9.933, 8.813, 11.134], [5.366, 3.629, 8.696], [9.232, 6.622, 9.99], [2.837, 3.448, 9.256], [5.229, 7.604, 9.586], [8.251, 4.642, 6.414], [4.304, 5.011, 10.844], [7.944, 7.495, 12.33], [6.401, 4.214, 12.006], [6.03, 10.327, 8.819], [4.247, 4.987, 6.651], [6.468, 0.159, 10.328], [10.263, 1.562, 8.902], [2.614, 8.628, 10.42], [8.074, 7.434, 7.823], [4.642, 2.486, 6.397], [9.298, 1.867, 6.13], [9.106, 3.44, 5.692], [0.451, 0.402, 12.48], [2.879, 0.58, 6.304], [6.794, 0.096, 11.921], [1.364, 6.082, 11.925], [4.71, 0.629, 8.278], [7.489, 8.835, 5.709], [3.036, 0.964, 13.22], [4.408, 0.924, 6.688], [2.008, 7.423, 11.304], [1.934, 0.818, 11.99], [7.22, 0.104, 7.766], [5.662, 5.611, 11.527], [5.75, 8.758, 8.582], [9.016, 5.047, 7.804], [2.831, 7.26, 6.748], [1.848, 2.296, 11.355], [2.4, 10.127, 11.011], [1.318, 0.357, 6.684], [1.547, 7.996, 7.475], [1.53, 3.434, 10.238], [2.056, 5.453, 13.258], [1.318, 4.91, 10.812], [7.268, 7.373, 6.389], [4.265, 6.544, 7.071], [6.09, 9.29, 12.559], [5.257, 3.793, 7.083], [1.049, 0.831, 8.221], [6.55, 7.826, 13.111], [5.643, 7.14, 6.429], [7.098, 10.354, 6.154], [4.716, 2.483, 10.912], [4.212, 8.387, 10.556], [0.276, 7.023, 7.757], [9.76, 10.366, 11.515], [5.502, 6.619, 12.775], [0.214, 3.018, 9.433], [8.124, 0.929, 5.492], [9.299, 7.355, 11.449], [1.931, 9.505, 21.577], [0.172, 1.484, 24.726], [0.173, 6.739, 24.725], [5.425, 2.638, 25.148], [7.193, 6.963, 19.325], [5.475, 2.916, 19.758], [8.926, 7.889, 25.149], [8.924, 9.324, 23.621], [-0.047, 0.301, 21.041], [7.327, 9.567, 19.314], [1.918, 7.887, 25.151], [7.172, 6.741, 24.73], [7.172, 0.235, 23.14], [3.672, 0.235, 23.138], [1.923, 4.073, 23.628], [5.423, 7.888, 25.157], [8.923, 5.447, 25.098], [5.356, 4.316, 21.45], [9.272, 3.152, 17.851], [2.715, 5.081, 16.706], [5.684, 8.244, 19.422], [8.617, 0.184, 17.86], [7.227, 0.306, 20.991], [0.155, 6.199, 19.134], [7.176, 2.961, 23.333], [3.673, 5.486, 23.143], [0.176, 5.478, 23.145], [1.769, 1.417, 20.987], [0.174, 2.952, 23.336], [3.672, 6.737, 24.729], [5.42, 0.197, 25.095], [1.922, 9.322, 23.62], [7.208, 1.637, 19.37], [0.173, 8.202, 23.326], [1.926, 5.445, 25.099], [5.424, 4.078, 23.624], [3.725, 1.697, 19.513], [3.749, 0.38, 20.977], [8.88, 1.62, 21.447], [5.422, 9.326, 23.625], [8.926, 4.076, 23.627], [7.218, 5.738, 20.99], [5.41, 6.9, 21.054], [8.856, 4.346, 21.496], [2.083, 2.97, 19.72], [5.428, 9.54, 21.208], [1.921, 2.634, 25.156], [5.47, 1.555, 21.272], [3.673, 2.96, 23.339], [3.762, 4.211, 19.422], [2.077, 4.446, 21.399], [3.818, 5.625, 20.902], [7.136, 4.198, 19.638], [8.922, 0.194, 25.093], [3.674, 8.209, 23.34], [0.172, 0.228, 23.141], [9.019, 6.776, 21.012], [8.904, 9.568, 21.509], [7.172, 5.487, 23.145], [0.194, 3.629, 20.009], [9.203, 7.506, 18.988], [8.923, 2.636, 25.153], [5.421, 5.446, 25.098], [3.208, 9.085, 19.672], [7.173, 1.491, 24.722], [0.13, 5.441, 20.945], [7.172, 8.209, 23.338], [1.921, 0.192, 25.092], [3.672, 1.487, 24.724], [8.785, 2.945, 19.879], [9.42, 9.011, 17.689], [9.793, 0.941, 19.274], [4.136, 7.25, 15.65], [6.405, 7.948, 14.745], [4.521, 3.033, 13.486], [0.36, 6.003, 15.203], [9.088, 6.673, 15.498], [5.314, 8.267, 15.821], [0.585, 8.845, 19.764], [0.228, 3.456, 15.907], [4.117, 6.711, 18.848], [4.036, 1.556, 15.443], [5.316, 2.371, 17.62], [5.295, 0.802, 16.856], [2.268, 2.991, 14.424], [1.951, 8.514, 20.354], [10.319, 3.958, 13.347], [4.972, -0.228, 18.202], [9.06, 8.273, 14.913], [8.731, 6.489, 17.235], [5.868, 7.984, 17.205], [-0.05, 2.515, 17.116], [4.109, 5.972, 17.135], [2.106, 7.071, 20.849], [10.002, 1.159, 16.585], [1.28, 2.462, 17.89], [4.816, 9.672, 15.587], [3.47, 2.123, 14.185], [8.006, 5.727, 14.579], [0.94, 4.444, 14.473], [7.008, 0.546, 16.526], [5.441, 4.972, 16.93]]}, "run_times": ["melt and quench of 2 cells with the learned potential PET-MAD, 64 runs (174 atoms): 2,265 to 5,448 s each on 4 vCPUs (AMD EPYC, Intel Xeon).", "r²SCAN relaxation, 127 runs (174 atoms): 117 to 1,138 s each on 16 vCPUs (AMD EPYC, Intel Xeon).", "HSE06 single point, 4 runs (174 atoms): 547 to 857 s each on 16 vCPUs (AMD EPYC)."]}